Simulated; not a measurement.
{"formula": "Pd7Ga", "space_group": "Fm-3m", "property": "relaxed structure and formation energy", "method": {"name": "r²SCAN", "program": "dft", "known_error": "On alloys and other crystals with few anions or none in our tests, it missed measured formation enthalpies by 0.05 eV per atom and volumes by 1.5% on average. Its competing phases and elements may have used any of our builds. Put on one zero, their energies agreed within 0.13 meV per atom in nine of ten, but about one magnetic run in fifty ended in another state."}, "notes": ["A learned potential took the relaxation's first steps, and DFT finished it. No distortion of lower symmetry was looked for, except any that an order of spins or orbitals brings, so the crystal may be unstable against one.", "The hull is built from a list of measured and predicted phases of these elements, in the same method. Most of those were relaxed by a learned potential and then loosely by DFT, which in a few left the potential's cell as it was.", "In our tests the cohesive energies of 22 transition metals missed by 0.4 eV per atom on average, and a compound carries its elements' errors in proportion.", "The states at the Fermi level are averaged over about 0.1 eV.", "A label such as Pd1 counts that element's sites, in the structure's order.", "The formation energy is relative to fcc Pd (ferromagnetic in r²SCAN, unlike the real metal; the moments lower that metal by about 10 meV per Pd atom) and α-Ga.", "Our list of phases has no other structure of this formula, so none was compared."], "values": {"formation_energy_eV_per_atom": -0.239, "energy_above_hull_meV_per_atom": 25, "cohesive_energy_eV_per_atom": 4.18, "band_gap_eV": 0.0, "states_at_fermi_level_per_eV_per_atom": 1.35, "unenhanced_sommerfeld_coefficient_mJ_per_K2_per_mol_of_atoms": 3.18, "density_g_per_cm3": 11.46, "volume_Å3_per_atom": 14.75, "magnetic_order": "none", "dimensions_of_bonding": 3, "is_polar": false, "nearest_neighbours_Å": {"Pd–Ga": 2.75, "Pd–Pd": 2.75}, "neighbours": {"Pd1": "12 Pd at 2.75 Å [cuboctahedron]", "Pd2": "10 Pd at 2.75 Å and 2 Ga at 2.75 Å [cuboctahedron]", "Ga": "12 Pd at 2.75 Å [cuboctahedron]"}, "lowest_mixture_of_other_formulas": [{"formula": "Pd5Ga", "space_group": "Pnma", "share_of_atoms": 0.75, "formation_energy_eV_per_atom": -0.351, "structure_is_by_analogy": true}, {"formula": "Pd", "share_of_atoms": 0.25}], "energy_above_that_mixture_meV_per_atom": 25}, "structure": {"cell": {"a": 7.787}, "sites": [["Pd", "4a", 0, 0, 0], ["Pd", "24d", 0, 0.25, 0.25], ["Ga", "4b", 0.5, 0.5, 0.5]], "relaxed_in": "r²SCAN", "before_relaxation": {"source": "a calculated one from the Alexandria database", "space_group": "Fm-3m", "cell": {"a": 7.868}, "sites": [["Pd", "4a", 0, 0, 0], ["Pd", "24d", 0, 0.25, 0.25], ["Ga", "4b", 0.5, 0.5, 0.5]]}}, "notes_on_the_results": {"notes": ["The relaxed crystal is itself among the listed phases, one from Alexandria.", "No lower state came from starting with parallel or opposed spins. The first, coarse run had moments, which died in the relaxation."]}, "run_times": {"relaxation_and_ground_state": ["The learned potential PET-MAD, first guess at the structure, which DFT may not use (8 atoms): 10 s on 4 vCPUs (AMD EPYC).", "r²SCAN single point, 12 runs: from 3 s (8 atoms, 7×7×7 k-mesh, light settings) to 35 s (16 atoms, 216 k-points, spin-polarised, light settings) on 4 vCPUs, summing to 2.1 min.", "r²SCAN relaxation, 2 runs (8 atoms, 7×7×7 k-mesh, spin-polarised, 4 steps): 9 to 10 s each on 4 vCPUs.", "r²SCAN single point with band energies (8 atoms, 7×7×7 k-mesh, bands at 72 k-points): 6 s on 4 vCPUs (Intel Xeon 6975P-C).", "Together these used 11 vCPU-minutes."]}}